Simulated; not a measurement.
{"formula": "NbIrSe4", "space_group": "Cm", "property": "relaxed structure and formation energy", "method": {"name": "r²SCAN+rVV10", "program": "dft", "known_error": "On layered crystals in our tests, it missed measured formation enthalpies by 0.08 eV per atom and volumes by 1.9% on average. Its competing phases and elements may have used any of our builds. Put on one zero, their energies agreed within 0.13 meV per atom in nine of ten, but about one magnetic run in fifty ended in another state."}, "notes": ["The values with spin–orbit coupling rest on a further run, with no atom moved. All the others leave it out.", "The hull is built from a list of measured and predicted phases of these elements, in the same method. Most of those were relaxed by a learned potential and then loosely by DFT, which in a few left the potential's cell as it was.", "In our tests the cohesive energies of 22 transition metals missed by 0.4 eV per atom on average, and a compound carries its elements' errors in proportion.", "A label such as Se1 counts that element's sites, in the structure's order.", "The formation energy is relative to fcc Ir, bcc Nb and trigonal Se."], "caution": "Some of these results are doubtful; see the notes after them.", "values": {"formation_energy_eV_per_atom": -0.747, "energy_above_hull_meV_per_atom": 10, "cohesive_energy_eV_per_atom": 4.94, "band_gap_eV": 0.36, "gap_is_direct": false, "least_direct_gap_eV": 0.49, "density_g_per_cm3": 7.6, "volume_Å3_per_atom": 21.9, "magnetic_order": "none", "formation_energy_with_spin_orbit_eV_per_atom": -0.742, "band_gap_with_spin_orbit_eV": 0.28, "least_direct_gap_with_spin_orbit_eV": 0.43, "dimensions_of_bonding": 2, "is_polar": true, "nearest_neighbours_Å": {"Nb–Se": 2.45, "Ir–Se": 2.5}, "neighbours": {"Ir": "6 Se at 2.50 to 2.54 Å and 2 Nb at 2.94 Å [IrSe₆ octahedron, angles 84 to 108°]", "Nb": "6 Se at 2.45 to 2.72 Å and 2 Ir at 2.94 Å [NbSe₆ octahedron, uneven bonds, angles 77 to 109°; 1 more Se at 3.64 Å]", "Se1": "1 Ir at 2.53 Å and 2 Nb at 2.66 Å", "Se2": "2 Ir at 2.50 Å and 1 Nb at 2.72 Å", "Se3": "1 Nb at 2.45 Å and 2 Ir at 2.54 Å", "Se4": "1 Ir at 2.51 Å and 2 Nb at 2.55 Å"}, "shortest_distances_of_other_pairs_Å": {"Ir–Ir": 3.6, "Nb–Nb": 3.6}, "lowest_mixture_of_other_formulas": [{"formula": "IrSe2", "space_group": "Pnma", "share_of_atoms": 0.5, "formation_energy_eV_per_atom": -0.414, "structure_is_from": "the Materials Project"}, {"formula": "NbSe2", "space_group": "P6_3/mmc", "share_of_atoms": 0.5, "formation_energy_eV_per_atom": -1.009, "structure_is_from": "the Materials Project"}], "energy_above_that_mixture_meV_per_atom": -35}, "structure": {"cell": {"a": 13.208, "b": 3.598, "c": 5.873, "beta": 109.68}, "sites": [["Ir", "2a", 0, 0, 0], ["Nb", "2a", 0.49, 0, 0.5967], ["Se", "2a", 0.1034, 0, 0.4494], ["Se", "2a", 0.3927, 0, 0.1084], ["Se", "2a", 0.6344, 0, 0.9905], ["Se", "2a", 0.8526, 0, 0.5953]], "relaxed_in": "r²SCAN+rVV10", "before_relaxation": {"source": "a calculated one from the Alexandria database", "space_group": "Cm", "cell": {"a": 13.649, "b": 3.625, "c": 5.92, "beta": 102.96}, "sites": [["Ir", "2a", 0, 0, 0], ["Nb", "2a", 0.4906, 0, 0.6016], ["Se", "2a", 0.098, 0, 0.4221], ["Se", "2a", 0.3999, 0, 0.1399], ["Se", "2a", 0.6265, 0, 0.9568], ["Se", "2a", 0.8603, 0, 0.6353]]}}, "notes_on_the_results": {"notes": ["DFT reaches this structure both by itself and after a learned potential has taken the relaxation's first steps. No distortion of lower symmetry was looked for, except any that an order of spins or orbitals brings, so the crystal may be unstable against one.", "With a gap as narrow as this crystal's, r²SCAN+rVV10 can put the wrong valley lowest, as it does in Ge.", "Through its 6 Se, Ir shares edges with 2 Ir and 4 Nb. Through its 6 Se, Nb shares edges with 4 Ir and 2 Nb.", "The strongest bonds, judged by their lengths, form layers, and the shortest contact between those is Se–Se at 3.59 Å.", "The crystal lies 10 meV per atom above another structure of this formula, one built by analogy with a form of NbIrTe₄, in space group Pmn2_1. That structure has a formation energy of −0.757 eV per atom and 21.8 Å³ per atom, and is listed with 24 atoms in its primitive cell. On its own mesh of k-points, that structure's gap is 0.2 eV in r²SCAN+rVV10 (a full calculation, which looks between those k-points, may find it up to 1 eV narrower, or closed).", "No moments survive from a start with parallel spins.", "The band gap is indirect, from a point near k = (0.2, 0.06, −0.19) to the zone-boundary point k = (0, 0, 0.5). The least direct gap lies at a point near k = (0.19, 0, −0.23). Here k is in the reciprocal axes of the conventional cell.", "In r²SCAN+rVV10, a gap as narrow as this crystal's is often half the real one, or less."]}, "run_times": {"relaxation_and_ground_state": ["The learned potential PET-MAD, first guess at the structure, which DFT may not use (6 atoms): 13 s on 4 vCPUs (AMD EPYC).", "r²SCAN+rVV10 single point, 6 runs (6 atoms): from 13 s (96 k-points) to 28 s (384 k-points) on 4 vCPUs (AMD EPYC), summing to 2.1 min.", "r²SCAN+rVV10 relaxation, 3 runs (6 atoms): from 13 s (135 k-points, 8 steps) to 17 s (160 k-points, 9 steps) on 16 vCPUs (AMD EPYC), summing to 43 s.", "r²SCAN+rVV10 relaxation, 2 runs (6 atoms, 80 k-points): 11 s (2 steps) and 26 s (8 steps) on 4 vCPUs (AMD EPYC).", "r²SCAN+rVV10 single point with band energies (6 atoms, 200 k-points, bands at 284 k-points): 18 s on 16 vCPUs (AMD EPYC).", "r²SCAN+rVV10 single point with band energies, 2 runs (6 atoms, 200 k-points): 15 s (bands at 11 k-points) and 18 s (bands at 50 k-points) on 4 vCPUs (AMD EPYC).", "r²SCAN+rVV10+SOC single point with band energies (6 atoms, 96 k-points, bands at 12 k-points): 13 s on 16 vCPUs (AMD EPYC).", "Together these used 34 vCPU-minutes."]}}